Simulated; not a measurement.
{"formula": "CoCrCl6", "space_group": "C2", "property": "electric field gradients and quadrupole couplings", "method": {"name": "r²SCAN+U+rVV10 (U = 2.3 eV on Co and 1 eV on Cr)", "program": "dft", "known_error": "In our tests on 74 crystals, none a known magnet or with a U, 83 quadrupole couplings lay typically 10% from the measured ones, but small ones can be far off, and in four salts with nearly degenerate d orbitals Fe's Mössbauer splittings were mostly 1.6 to 3 times too large."}, "notes": ["The gradients are for atoms at rest. Vzz is the tensor's principal value of largest size. A coupling is the size of eQVzz/h, for the isotope's tabulated quadrupole moment Q (Stone, IAEA, INDC(NDS)-0833, 2021). A site's number counts its element's sites in the structure's order.", "The gradients are those of the magnetic state, whose order, uneven filling of the orbitals or slight distortion can give a site a gradient or an asymmetry that the structure's symmetry forbids. Where it makes a site's atoms differ, the largest is given. An NQR line leaves out the hyperfine field of that order, which would split it.", "The remaining notes are on the crystal's structure and ground state.", "In our tests on five chlorides and bromides, the gap in r²SCAN with a U was up to 1.5 eV too narrow.", "r²SCAN+U+rVV10 can choose the wrong magnetic order, or give one to a crystal that really has none."], "caution": "The crystal's structure or ground state is in some doubt; see the notes after the results.", "values": {"sites": {"Co": {"Vzz_1e21_V_per_m2": -0.87, "asymmetry": 0.26, "isotope": "59Co", "quadrupole_coupling_size_MHz": 8.79, "highest_NQR_line_MHz": 1.87}, "Cr": {"Vzz_1e21_V_per_m2": 0.53, "asymmetry": 0.15, "isotope": "53Cr", "quadrupole_coupling_size_MHz": 1.92, "highest_NQR_line_MHz": 0.964}, "Cl1": {"Vzz_1e21_V_per_m2": -15.9, "asymmetry": 0.58, "Vzz_axis": "at 89° to its shortest bond (to Co)", "isotope": "35Cl", "quadrupole_coupling_size_MHz": 31.3, "highest_NQR_line_MHz": 16.5}, "Cl2": {"Vzz_1e21_V_per_m2": -16.1, "asymmetry": 0.6, "isotope": "35Cl", "quadrupole_coupling_size_MHz": 31.8, "highest_NQR_line_MHz": 16.8}, "Cl3": {"Vzz_1e21_V_per_m2": -15.9, "asymmetry": 0.59, "isotope": "35Cl", "quadrupole_coupling_size_MHz": 31.3, "highest_NQR_line_MHz": 16.5}}}, "structure": {"cell": {"a": 5.866, "b": 10.159, "c": 6.026, "beta": 108.22}, "sites": [["Co", "2a", 0, 0, 0], ["Cr", "2a", 0, 0.3332, 0], ["Cl", "4c", 0.2187, 0.1617, 0.2301], ["Cl", "4c", 0.2425, 0.9923, 0.7729], ["Cl", "4c", 0.2426, 0.8461, 0.2285]], "relaxed_in": "r²SCAN+U+rVV10 (U = 2.3 eV on Co and 1 eV on Cr)", "starting_structure": "a calculated one from the Open Quantum Materials Database"}, "ground_state": {"method": "r²SCAN+U+rVV10", "program": "dft", "energy_above_hull_meV_per_atom": 46, "magnetic_order": "ferromagnetic", "kind_of_order_is_decided_in_this_method": false}, "notes_on_the_results": {"notes": ["By Löwdin's projections, Cl1's p orbital along the axis of Vzz holds 1.95 electrons, and the two across it 1.71 each on average; Cl2's p orbital along the axis of Vzz holds 1.95 electrons, and the two across it 1.71 each on average; Cl3's p orbital along the axis of Vzz holds 1.95 electrons, and the two across it 1.71 each on average. These counts move charge from anions to cations, so they compare only between sites with like neighbours, and to about 0.03 electron. In our tests such counts followed large changes of a gradient, but not always those of about 10%.", "The remaining notes are on the crystal's structure and ground state.", "The magnetic order is undecided, since the lowest states are too close to rank with confidence.", "The gap depends on the order: in r²SCAN+U+rVV10 and on the same k-points, another state, with opposed spins and no net moment, has a gap that is 0.15 eV wider."]}, "run_times": {"this_property": ["r²SCAN+U+rVV10 single point with electric field gradients (8 atoms, 384 k-points, spin-polarised): 1.8 min on 16 vCPUs (Intel Xeon).", "r²SCAN+U+rVV10 single point (8 atoms, 384 k-points, spin-polarised): 2.3 min on 16 vCPUs (Intel Xeon).", "Together these used 66 vCPU-minutes."]}}